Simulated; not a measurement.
{"formula": "SrCa2Au3", "space_group": "Cmmm", "property": "plasma frequency and Fermi velocity", "method": {"name": "r²SCAN", "program": "The DFT code and BoltzTraP2 26.3.1", "known_error": "In our tests on 28 metals, its plasma frequencies missed the measured ones by 13% in the median and were mostly too high, most of all in the magnets Fe and FeSn, at 1.7 and 2.6 times the measured."}, "notes": ["BoltzTraP2 interpolated the bands from 1519 irreducible k-points. The sums over the Fermi surface are at 300 K, without spin–orbit coupling. The plasma frequency is Drude's, unscreened. All electrons are taken to have one mean free path λ, which isn't calculated. Correlations that make electrons heavier are left out."], "structure": {"cell": {"a": 5.199, "b": 15.548, "c": 3.68}, "sites": [["Sr", "2a", 0, 0, 0], ["Ca", "4i", 0, 0.3326, 0], ["Au", "2c", 0.5, 0, 0.5], ["Au", "4j", 0, 0.175, 0.5]], "relaxed_in": "r²SCAN", "starting_structure": "a calculated one from the Alexandria database"}, "values": {"plasma_frequency_eV": 5.94, "rms_fermi_velocity_1e5_m_per_s": 7.2, "resistivity_times_mean_free_path_1e-16_ohm_m2": 10.8, "lowest_plasma_frequency_eV": 5.75, "highest_plasma_frequency_eV": 6.04, "resistivity_times_mean_free_path_along_best_axis_1e-16_ohm_m2": 10.6, "resistivity_times_mean_free_path_along_worst_axis_1e-16_ohm_m2": 11.1}, "ground_state": {"method": "r²SCAN", "program": "dft", "energy_above_hull_meV_per_atom": 56, "magnetic_order": "none"}, "notes_on_the_results": {"notes": ["The plasma frequency is 6.04 eV along b, 6.01 along a and 5.75 along c, with a root mean square of 5.94. On their own k-mesh, these sums have 0.65 states per eV and atom at the Fermi level.", "The resistivity times λ is 10.6 × 10⁻¹⁶ Ω m² along a, 10.8 along b and 11.1 along c, with a harmonic mean of 10.8."]}, "run_times": {"this_property": ["r²SCAN single point with band energies (6 atoms, 288 k-points, bands at 100 k-points): 26 s on 4 vCPUs (Intel Xeon).", "r²SCAN single point with band energies, 6 runs (6 atoms, 288 k-points): from 5 s (bands at 320 k-points) to 27 s (bands at 1,519 k-points) on 16 vCPUs, summing to 70 s.", "BoltzTraP2, band interpolation and Boltzmann transport, 4 runs (6 atoms, 5 bands): from 10 s (100 irreducible k-points) to 22 s (1,519 irreducible k-points) on 4 vCPUs (AMD EPYC), summing to 56 s.", "Together these used 24 vCPU-minutes."]}}